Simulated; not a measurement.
{"formula": "Ag2FeF6", "space_group": "P4_2/mnm", "property": "Bader charges", "method": {"name": "r²SCAN+U (U = 2.5 eV on Fe), with Bader's analysis of the density", "program": "our DFT code", "known_error": "In our tests on over 100 crystals, our DFT code's and VASP's mean charges of an element differed by 0.01 e in the median, and by about 0.3 e at most, in perchlorates, where our DFT code's match a calculation with all the electrons."}, "notes": ["A Bader charge is not an oxidation state: in a salt it's usually smaller, and in an alloy it also counts how the atoms share the space.", "Our own script averages the atoms' charges, and gives any maximum of the density on a bond between two like atoms of a non-metal or metalloid to those atoms.", "Electrons between the atoms, as in an electride, count as an atom's unless the density has a maximum there.", "The remaining notes are on the crystal's structure and ground state.", "r²SCAN+U can choose the wrong magnetic order, or give one to a crystal that really has none."], "caution": "The crystal's structure or ground state is in some doubt; see the notes after the results.", "values": {"mean_charges_e": {"Ag": 1.08, "Fe": 2.14, "F": -0.72}, "mean_basin_volumes_Å3": {"Ag": 17.4, "Fe": 7.2, "F": 14.2}}, "structure": {"cell": {"a": 4.964, "c": 10.324}, "sites": [["Ag", "4e", 0, 0, 0.3366], ["Fe", "2a", 0, 0, 0], ["F", "4f", 0.2706, 0.2706, 0], ["F", "8j", 0.3125, 0.3125, 0.3593]], "relaxed_in": "r²SCAN+U (U = 2.5 eV on Fe)", "starting_structure": "a calculated one from the Open Quantum Materials Database"}, "ground_state": {"method": "r²SCAN+U", "program": "our DFT code", "energy_above_hull_meV_per_atom": 24, "magnetic_order": "ferrimagnetic"}, "notes_on_the_results": {"notes": ["The remaining notes are on the crystal's structure and ground state.", "The crystal comes out as a metal with its U, which suits insulators: a U favours moments, and an order of charges or orbitals that would open a gap can be missed."]}, "run_times": {"this_property": ["Our DFT code, r²SCAN+U single point with Bader charges (18 atoms, 384 k-points, spin-polarised): 39 s on 16 vCPUs (AMD EPYC)."]}}